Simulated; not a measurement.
{"formula": "MgRhIr2", "space_group": "Imma", "property": "Mössbauer parameters", "of": {"nucleus": "193Ir"}, "method": {"name": "r²SCAN", "program": "dft", "known_error": "These runs use's own PAW data, which differ from the ground state's."}, "notes": ["Spin–orbit coupling is left out, which can move the gradients at and beside Ir. In our tests it moved some heavy elements' by next to nothing, and Bi's in Bi₂Se₃ by over half."], "caution": "Some of these results are doubtful; see the notes after them.", "structure": {"cell": {"a": 5.482, "b": 7.641, "c": 5.465}, "sites": [["Mg", "4c", 0.25, 0.25, 0.25], ["Rh", "4a", 0, 0, 0], ["Ir", "4b", 0, 0, 0.5], ["Ir", "4d", 0.25, 0.25, 0.75]], "relaxed_in": "r²SCAN", "starting_structure": "a calculated one from the Alexandria database"}, "values": {"sites": {"Ir1": {"isomer_shift_mm_per_s": 0.48, "quadrupole_splitting_mm_per_s": 0.62, "Vzz_1e21_V_per_m2": 4.01, "asymmetry": 0.17, "Vzz_axis": "at 36° to its shortest bond (to Mg)"}, "Ir2": {"isomer_shift_mm_per_s": 0.47, "quadrupole_splitting_mm_per_s": 1.13, "Vzz_1e21_V_per_m2": 6.71, "asymmetry": 0.76, "Vzz_axis": "towards a neighbouring Ir"}}, "mean_isomer_shift_mm_per_s": 0.47}, "ground_state": {"method": "r²SCAN", "program": "dft", "energy_above_hull_meV_per_atom": 50, "magnetic_order": "none"}, "notes_on_the_results": {"notes": ["The parameters are for atoms at rest. Velocities are for the γ ray of 73 keV. The splitting has the sign of eQVzz, for the ground level's tabulated quadrupole moment Q of +751 mb (Stone, IAEA, INDC(NDS)-0833, 2021). A site's number counts its element's sites in the structure's order.", "At Ir1, a coarser mesh of k-points changes the quadrupole splitting by 0.11 mm/s.", "At Ir2, a coarser mesh of k-points changes the quadrupole splitting by 0.06 mm/s.", "By Löwdin's projections in the DFT code, Ir1's d orbitals hold 8.16 electrons, and dxy + dx²−y² − (dxz + dyz)/2 − dz² is −0.29, with z along the axis of Vzz; Ir2's d orbitals hold 7.96 electrons, and dxy + dx²−y² − (dxz + dyz)/2 − dz² is +0.23, with z along the axis of Vzz. These counts move charge from anions to cations, so they compare only between sites with like neighbours, and to about 0.03 electron. A positive imbalance makes Vzz more positive, but uneven p orbitals, which aren't counted, often outweigh it.", "The isomer shift is against Ir metal, from the density at the nucleus by a straight line that is fitted to the measured shifts of 7 sites. So few sites make the known error itself unsure, and five of them are complex ions, which we calculated in salts of our own choice.", "The remaining notes are on the crystal's structure and ground state.", "The crystal lies 50 meV per atom above another structure of this formula, one from OQMD in space group Imm2."]}, "run_times": {"this_property": ["r²SCAN single point with electric field gradients (8 atoms, 15×15×15 k-mesh): 3.5 min on 4 vCPUs (Intel Xeon).", "r²SCAN single point with electric field gradients on a coarser k-mesh as a check (8 atoms, 12×12×12 k-mesh): 30 s on 4 vCPUs (Intel Xeon).", "r²SCAN single point (8 atoms, 9×9×9 k-mesh): 45 s on 4 vCPUs (Intel Xeon).", "Together these used 19 vCPU-minutes."]}}